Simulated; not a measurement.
{"formula": "InSiO3", "space_group": "P-31m", "property": "spin–orbit splittings at the band edges", "method": {"name": "r²SCAN with spin–orbit coupling", "program": "dft", "known_error": "In our tests on 11 semiconductors with no atom heavier than tellurium, r²SCAN's split-off energies were typically 5% under the measured ones (in Carrier and Wei, arXiv:cond-mat/0403409), while its gaps are usually too narrow, and its spin splittings have had only one test against measurement (Sakano et al., arXiv:1205.3005)."}, "notes": ["The bands, and so the gap, were made self-consistent with spin–orbit coupling, with no atom moved.", "The crystal has an inversion, which with time reversal keeps every level twofold, so no band's spins are split.", "The remaining notes are on the crystal's structure and ground state.", "The gap in r²SCAN is typically 20 to 30% too narrow, by our tests."], "structure": {"cell": {"a": 4.75, "c": 6.827}, "sites": [["In", "2e", 0, 0, 0.3007], ["Si", "2c", "1/3", "2/3", 0], ["O", "6k", 0.379, 0, 0.1437]], "relaxed_in": "r²SCAN", "starting_structure": "a calculated one from the Alexandria database"}, "values": {"r²SCAN_gap_without_the_coupling_eV": 3.56, "r²SCAN_gap_with_the_coupling_eV": 3.57, "valence_top_at": "A", "conduction_bottom_at": "A", "valence_spin_splitting_meV": 0, "valence_spin_splitting_coefficient_α_eV_Å": 0, "conduction_spin_splitting_meV": 0, "conduction_spin_splitting_coefficient_α_eV_Å": 0}, "ground_state": {"method": "r²SCAN", "program": "dft", "energy_above_hull_meV_per_atom": 74, "magnetic_order": "none"}, "notes_on_the_results": {"notes": ["Without the coupling, neither edge is a threefold level that lies clear of the other bands, so no split-off energy is given.", "The remaining notes are on the crystal's structure and ground state.", "The crystal's relaxation began in space group P-1 with 10 atoms in the primitive cell, and ended within 0.03 Å of the higher symmetry of space group P-31m."]}, "run_times": {"this_property": ["r²SCAN+SOC single point with band energies (10 atoms, 75 k-points, with a search for the band edges over many further k-points): 7 s on 16 vCPUs (AMD EPYC)."]}}